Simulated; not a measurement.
{"formula": "Cu(NH3)2Cl2", "space_group": "Cmcm", "property": "magnetic ground state among collinear orders", "method": {"name": "r²SCAN+U+rVV10 (U = 3 eV on Cu)", "program": "dft", "known_error": "It can choose the wrong order, or give one to a crystal that really has none, and on three antiferromagnets of divalent Cu in our tests, r²SCAN with a U made the strongest coupling 1.3 to 1.9 times the measured one. Its competing phases and elements may have used one too. Put on one zero, their energies agreed within 0.13 meV per atom in nine of ten, but about one magnetic run in fifty ended in another state."}, "notes": ["The moments are spins alone, and a site's is that within a sphere whose radius is about 0.4 of its atom's shortest bond.", "A label such as Cl1 counts that element's sites, in the structure's order.", "In our tests on ten oxides and oxychlorides of divalent Cu, the gap in r²SCAN with a U missed measured ones by 0.4 eV on average, and was from 1.0 too narrow to 0.4 too wide."], "caution": "Some of these results are doubtful; see the notes after them.", "values": {"magnetic_order": "antiferromagnetic", "kind_of_order_is_decided_in_this_method": true, "net_moment_μB_per_formula_unit": 0.0, "site_moments_μB": {"Cu": [0.64, -0.64], "Cl1": [0.07, -0.07], "Cl2": [0.09, -0.09]}, "list_of_orders": [{"order": "the ground state's order (spins opposed in none of the Cu–Cu pairs at 3.68 Å, all at 5.61 Å, none at 5.65 Å and all at 6.57 Å)", "energy_meV_per_magnetic_atom": -6.2}, {"order": "spins opposed in half of the Cu–Cu pairs at 3.68 Å, half at 5.61 Å, all at 5.65 Å and all at 6.57 Å", "energy_meV_per_magnetic_atom": -6.0}, {"order": "spins opposed in all of the Cu–Cu pairs at 3.68 Å, none at 5.61 Å, none at 5.65 Å and all at 6.57 Å", "energy_meV_per_magnetic_atom": -5.7}, {"order": "spins opposed in none of the Cu–Cu pairs at 3.68 Å, half at 5.61 Å, none at 5.65 Å and half at 6.57 Å", "energy_meV_per_magnetic_atom": -3.6}, {"order": "parallel spins", "energy_meV_per_magnetic_atom": 0}]}, "structure": {"cell": {"a": 7.625, "b": 10.68, "c": 5.655}, "sites": [["Cu", "4c", 0, 0.1102, 0.25], ["N", "8g", 0.242, 0.6093, 0.25], ["H", "8g", 0.1958, 0.5196, 0.25], ["H", "16h", 0.1905, 0.3474, 0.6049], ["Cl", "4c", 0, 0.3338, 0.25], ["Cl", "4c", 0, 0.8882, 0.25]], "relaxed_in": "r²SCAN+U+rVV10 (U = 3 eV on Cu)", "starting_structure": "a measured one from the Crystallography Open Database"}, "ground_state": {"method": "r²SCAN+U+rVV10", "program": "dft", "energy_above_hull_meV_per_atom": 35}, "notes_on_the_results": {"notes": ["By their coarse meshes of k-points, the list's energies can be several meV off.", "The lowest calculated mixture of competing phases rests on the fitted energy of Cu, with which that metal's compounds are usually off by 0.1 eV for each of its atoms, and seldom by over 0.3. Alloys and other metal-rich compounds of Cu are left out in r²SCAN+U+rVV10, and one of them might lower the mixture.", "Spins are parallel out to 3.68 Å, and opposed in all of the Cu–Cu pairs at 5.61 Å and in none at 5.66 Å. The spins form alternating (100) layers, 3.8 Å apart. The pairs that Cl bridges at over 140° are Cu–Cl–Cu at 5.66 Å (179°), all parallel.", "This is the lowest state found from ten collinear starts. The list's distances and energies, per Cu, are from rougher runs with fewer k-points, on the structure relaxed from parallel spins. With the two compared states relaxed and with the full k-points, this state lies 6.4 meV per Cu below parallel spins. The list leaves out further states, from −3.2 up.", "The electrons with a U may settle in several states, and this is the lowest that a search found in this cell."]}}